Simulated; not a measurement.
{"formula": "PbCrO4", "space_group": "P2_1/c", "property": "the elastic constants, and the bulk, shear and Young's moduli", "method": {"name": "small strains, starting from the crystal as relaxed in PBEsol", "program": "our DFT code", "run_in": "PBEsol", "as_run": ["Our DFT code strained the relaxed crystal, in PBEsol."], "in_general": "The cell is strained slightly along each independent direction, its atoms are relaxed, and the elastic constants are read from the stresses, in the ground state's own method and magnetic order. The moduli are Hill's means for a dense polycrystal at 0 K. They say how a perfect crystal gives at first, and nothing of when it yields or breaks. Our DFT code, VASP or ABINIT gives the forces and stresses, and our own scripts fit the constants to them. Outside our DFT code they also relax the atoms, and they correct VASP's stress for its cutoff."}, "notes": ["Our DFT code strained the relaxed crystal, in PBEsol."], "structure": {"cell": {"a": 6.752, "b": 7.417, "c": 8.676, "beta": 126.86}, "sites": [["Pb", "4e", 0.1812, 0.1416, 0.2807], ["Cr", "4e", 0.3186, 0.6656, 0.2009], ["O", "4e", 0.1402, 0.6541, 0.6244], ["O", "4e", 0.1904, 0.5099, 0.2502], ["O", "4e", 0.3465, 0.5981, 0.0327], ["O", "4e", 0.3988, 0.2132, 0.1127]], "relaxed_in": "PBEsol", "starting_structure": "a measured one from the Crystallography Open Database"}, "values": {"bulk_modulus_in_GPa": 46, "shear_modulus_in_GPa": 21, "Young's_modulus_in_GPa": 55}, "notes_on_the_results": {"notes": ["Elastic constants in GPa (atoms relaxed under strains of about 1%, x along a and y in the plane of a and b): C₁₁ = 106, C₁₂ = 17.7, C₁₃ = 31.3, C₂₂ = 81.6, C₂₃ = 33.7, C₃₃ = 66.9, C₄₄ = 25.9, C₅₅ = 14.4, C₆₆ = 17.4, C₁₅ = 1.5, C₂₅ = −6.1, C₃₅ = −1.8, C₄₆ = −7.4.", "A polycrystal, by Hill's mean: bulk modulus 46.1 GPa, shear modulus 21.0 GPa, Young's modulus 54.7 GPa, Poisson's ratio 0.30."]}, "run_times": {"this_calculation": ["Our DFT code, PBEsol relaxation in a fixed cell for the elastic constants, 9 runs (24 atoms, 60 k-points): from 3 s (1 step) to 45 s (6 steps) on 16 vCPUs, summing to 3.7 min."]}}